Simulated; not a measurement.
{"subject": "A step of wet etching: the Mo–N bond of MoO₂(OH)–NHMoO₂OH, attacked in water by HF with H₃O⁺, with 3 further water molecules", "context": "The cluster is a free molecule that stands for one site of the oxidised surface of a nitride of Mo, with no lattice to hold it. A metal starts with at most four neighbours here, fewer than it has in many solids, and so may react far more easily than its film. Its levels include its uptake of water, which is taken to be fast, so they aren't like for like with a nonmetal's. It can take up only the case's own few waters, which it shares with any second metal, so it may still have too few. The etchant is met in acidified HF. Clusters and etchants are crossed systematically, so this needn't be a workable etch, and one step's rate isn't a film's etch rate.", "cluster_smiles": "[O]=[Mo](=[O])([OH])[NH:2][Mo:1](=[O])(=[O])[OH]", "etchant_smiles": "[FH:3].[OH3+]", "numbered_atoms": "1 is the centre, 2 leaves it, and 3 or an atom like it attacks. Protons on N, O, S and halogens are free to move, so the names are of the starting forms.", "total_charge": 1, "method": {"search": "A learned potential (OrbMol-v2), with a correction for the solvent that we fitted to DFT, searched at random for the complexes, intermediates and saddles, with protons passing directly or by way of the other molecules. It kept only paths on which the named etchant breaks the named bond, though a water may bind the centre too, and which leave the cluster's other bonds whole. So an attack by another of the molecules, on another bond or on a capping group may be faster. It also left out structures with a further bridge to a metal, which can be much lower. Most of that search ran on a quicker network that we taught to copy the potential, which then refined the lowest. A second search tried more of the waters on each metal, and other ways of sharing them and their protons, at the minima and saddles of the likelier paths, and a third did so again at those that then seemed to decide the barrier. DFT converged those that seemed clearly lower, and ωB97M-V chose among them. B3LYP-D4 binds each of a metal's ligands about 10 kJ/mol more weakly than ωB97M-V. That, and its liking for H₃O⁺, were then allowed for in choosing those forms, the paths and the side wells. All structures are closed shells, so no path by way of radicals, or of the solid's own electrons and holes, was searched.", "structures_and_vibrations": "B3LYP-D4 in PySCF, in a C-PCM continuum of water with SMD's radii (but at least 2 Å for metals), then converged the lowest candidates, followed each saddle downhill to both its ends by relaxations in short steps, and gave the vibrations, by differences of its forces. Its basis is def2-SVP on H to F, and def2-TZVP on heavier atoms without the main groups' f functions, with diffuse functions on N, chalcogens and halogens. Every structure, vibration and energy here is from DFT or beyond. ", "energies": "Final energies are single points by PySCF, in the def2-TZVPD basis with density fitting, in SMD's continuum of water at 25 °C, with SMD18's radii for Br and I and at least 2 Å for each metal. Elements past Kr have def2's scalar-relativistic core potentials, and there is no other relativity, no spin–orbit coupling and no counterpoise correction. The second continuum is C-PCM, with 1.2 times the van der Waals radii (1.32 Å for H, and at least 2.4 Å for metals) and no surface tensions. The values in a vacuum are on the same structures. There most ions with two or more negative charges don't bind their last electrons, which only the basis holds in. CCSD(T) is a composite estimate of its basis limit in a vacuum, with ωB97M-V's solvation energy added: Hartree–Fock in quadruple zeta, MP2's correlation extrapolated from triple and quadruple zeta (both by PySCF), and Psi4's DLPNO-CCSD(T) less its local MP2 in triple zeta, with its normal cut-offs, but for a tight one on pairs and looser ones on triples. The bases are jun-cc-pV(n+d)Z for H, B to F and Al to Cl, cc-pwCVnZ for the d block, and aug-cc-pwCVnZ less its highest diffuse shell for the heavier p block, with core potentials from Cu on. The d block's outer cores and the heavier p block's d shells are correlated, and other cores are frozen. On 14 small reactions of ours, the local approximation was 0.014 eV (0.6% of their mean size) from canonical CCSD(T) on average, and at most 0.04 eV (3%), and bound every complex a little too weakly.", "charges_and_bond_orders": "Charges, Wiberg's bond orders (both in intrinsic atomic orbitals) and frontier levels are ωB97M-V's in SMD. Atoms are numbered by their lines in that point's own structure, and angles are in degrees.", "free_energies": "A free energy adds to each method's energy the zero-point and thermal terms of a rigid rotor and harmonic oscillator, with Grimme's free-rotor entropy for soft modes, at 1 mol/L. Each state is the lowest arrangement that was found for it, with no symmetry number or entropy of conformers, so values are for one bond. Changes of conformer and of hydrogen bonds, the moves of protons away from an intermediate's centre or within the reactants' and products' complexes, and a metal's uptake of water are all taken to be fast.", "barriers_and_rates": "The barrier is the largest rise in free energy along the path, from the separate reactants, their complex, or any intermediate that is reached before that rise's top. B3LYP-D4, with estimated thermal terms, judges which minima off the path are so reached. But where such a minimum seemed deep enough to raise the barrier, and its way in lay within about 30 kJ/mol of that top, ωB97M-V at 25 °C settles it for all methods. Every method's barrier is along the path that is lowest by ωB97M-V, which needn't be its own lowest. Rates are Eyring's, with no tunnelling or recrossing. The continuum is that of pure water at 25 °C at every temperature, which is a rough stand-in for a hot or concentrated bath, and its own entropy is counted in the energy. Bringing molecules together costs a gas's entropy here, so a barrier from the separate reactants probably grows too fast with temperature, by roughly 15 kJ/mol in 100 K, and these rates give no reliable activation energy."}, "known_errors": "These calculations missed their check against measurements, in every method. On 31 measured rates of molecules in water, ωB97M-V's barriers are 13 kJ/mol (17%) off on average, which is over a hundredfold in rate. It orders 49 of 53 clearly different pairs of molecules' rates rightly, but its differences are about as far off as the measured ones are large. Against 19 etch rates of Si, Ge and their compounds, each taken as one site's barrier, it's 27 kJ/mol (30%) off, and orders only 16 of 21 clear pairs rightly, so it doesn't predict selectivities. Its 22 activation energies are 30 kJ/mol (51%) too low on average. No molecule tested an oxidation, fluoride's attack on Si, or any bond of Si or Ge but Si–O, and nothing tested HfO₂, ZrO₂, a low-k film or any III–V compound but AlN. For metals, ωB97M-V's barriers are 15 kJ/mol (29%) too low on average for eight exchanges on dissolved Al and Ga. Against nine etch rates of metals' oxides they are 44 (54%) too low, and order only 8 of 14 clear pairs rightly. In our own tests, three new searches in place of the one, with an earlier and less thorough way of following them up, moved 102 barriers by 4 kJ/mol (6%) on average, 13 of them by over 10, and by at most 26. Converging and vibrating the structures again in a triple-zeta basis on every atom moved 21 smaller cases' barriers by 1.2 kJ/mol (1.4%) on average, and by at most 4. The forces leave out the grid's response. Adding it, on a finer grid, moved 34 structures' free energies by 0.3 kJ/mol on average (0.4% of a typical barrier), and by at most 3.", "separate_reactants": {"about": "The zero of every level is the cluster alone at 1 mol/L, and the etchant together with its waters at 1 mol/L, each in the continuum. That leaves out the coming together of HF and H₃O⁺ from a dilute bath, whose free energy is +21 kJ/mol by ωB97M-V at 1 mol/L, from three waters round each. Its metal has taken up no more water there, so the other levels include any that it then binds.", "cluster": {"centre": "Mo6", "centre's_charge": 1.9, "centre's_neighbours": [{"atoms": "Mo6–N5", "group": "NH(Mo), which leaves", "length_ang": 1.949, "bond_order": 0.83, "charge": -0.98, "hydrogen_bonds_accepted": 0}, {"atoms": "Mo6–O7", "group": "O", "length_ang": 1.699, "bond_order": 1.72, "charge": -0.62, "hydrogen_bonds_accepted": 0, "angle_from_the_leaving_atom": 108}, {"atoms": "Mo6–O8", "group": "O", "length_ang": 1.699, "bond_order": 1.72, "charge": -0.62, "hydrogen_bonds_accepted": 0, "angle_from_the_leaving_atom": 108}, {"atoms": "Mo6–O9", "group": "OH", "length_ang": 1.877, "bond_order": 0.84, "charge": -0.78, "hydrogen_bonds_accepted": 0, "angle_from_the_leaving_atom": 111}], "highest_filled_eV": -10.605, "lowest_empty_eV": -0.742}, "etchant_with_its_waters": {"molecules": "HF + H₃O⁺ + 3 H₂O", "highest_filled_eV": -12.274, "imaginary_modes_counted_as_real_per_cm": ["30i"]}}, "mechanism": "binding first: the metal takes a new group, beside its waters or in place of one, and the bond breaks afterwards", "lowest_path_found": [{"point": "the reactants' complex", "molecules": "Mo₂H₁₂NO₁₀⁺ + HF", "free_energy_at_25_C_kJ_per_mol": {"ωB97M-V": -22.0, "PBE0-D3(BJ)": 15.6, "r²SCAN-D4": 0.2, "LC-ωPBE-D3(BJ)": -21.1, "ωB97M-V in C-PCM": -43.7}, "energy_without_thermal_terms_by_ωB97M-V_kJ_per_mol": -102.1, "centre": "Mo6", "centre's_charge": 1.86, "centre's_neighbours": [{"atoms": "Mo6–N5", "group": "NH₂(Mo), which leaves", "length_ang": 2.163, "bond_order": 0.48, "charge": -0.91, "hydrogen_bonds_accepted": 0}, {"atoms": "Mo6–O7", "group": "O", "length_ang": 1.689, "bond_order": 1.83, "charge": -0.52, "hydrogen_bonds_accepted": 0, "angle_from_the_leaving_atom": 99}, {"atoms": "Mo6–O8", "group": "O", "length_ang": 1.695, "bond_order": 1.8, "charge": -0.56, "hydrogen_bonds_accepted": 0, "angle_from_the_leaving_atom": 93}, {"atoms": "Mo6–O9", "group": "OH", "length_ang": 1.943, "bond_order": 0.69, "charge": -0.75, "hydrogen_bonds_accepted": 1, "angle_from_the_leaving_atom": 150}, {"atoms": "Mo6–O11", "group": "OH₂", "length_ang": 2.344, "bond_order": 0.19, "charge": -0.74, "hydrogen_bonds_accepted": 0, "angle_from_the_leaving_atom": 79}, {"atoms": "Mo6–O14", "group": "OH₂", "length_ang": 2.315, "bond_order": 0.2, "charge": -0.74, "hydrogen_bonds_accepted": 0, "angle_from_the_leaving_atom": 75}]}, {"point": "saddle 1", "what": "Between the two ends of its descents, Mo6–F10 forms and H18 moves from F10 to O11.", "unstable_mode_per_cm": "61i", "that_mode_mostly_changes": ["Mo6–F10"], "free_energy_at_25_C_kJ_per_mol": {"ωB97M-V": 6.2, "PBE0-D3(BJ)": 27.7, "r²SCAN-D4": 11.8, "LC-ωPBE-D3(BJ)": 6.1, "ωB97M-V in C-PCM": -3.1}, "energy_without_thermal_terms_by_ωB97M-V_kJ_per_mol": -68.3, "centre": "Mo6", "centre's_charge": 1.89, "centre's_neighbours": [{"atoms": "Mo6–N5", "group": "NH₂(Mo), which leaves", "length_ang": 2.079, "bond_order": 0.55, "charge": -0.94, "hydrogen_bonds_accepted": 0}, {"atoms": "Mo6–O7", "group": "O", "length_ang": 1.697, "bond_order": 1.74, "charge": -0.6, "hydrogen_bonds_accepted": 0, "angle_from_the_leaving_atom": 113}, {"atoms": "Mo6–O8", "group": "OH", "length_ang": 1.821, "bond_order": 1.06, "charge": -0.71, "hydrogen_bonds_accepted": 0, "angle_from_the_leaving_atom": 103}, {"atoms": "Mo6–O9", "group": "O", "length_ang": 1.696, "bond_order": 1.73, "charge": -0.61, "hydrogen_bonds_accepted": 0, "angle_from_the_leaving_atom": 113}, {"atoms": "Mo6–F10", "group": "FH", "length_ang": 2.816, "bond_order": 0.05, "charge": -0.55, "hydrogen_bonds_accepted": 1, "angle_from_the_leaving_atom": 68}], "other_changing_bonds": [{"atoms": "F10–H18", "length_ang": 1.055, "bond_order": 0.49}, {"atoms": "O11–H18", "length_ang": 1.324, "bond_order": 0.32}], "other_imaginary_modes_counted_as_real_per_cm": ["83i"]}, {"point": "intermediate 1", "what": "an intermediate with the bond whole, and a new group other than water on the metal", "molecules": "Mo₂H₁₁NO₉F⁺ + H₂O", "free_energy_at_25_C_kJ_per_mol": {"ωB97M-V": -56.3, "PBE0-D3(BJ)": -17.2, "r²SCAN-D4": -37.1, "LC-ωPBE-D3(BJ)": -55.2, "ωB97M-V in C-PCM": -85.2}, "energy_without_thermal_terms_by_ωB97M-V_kJ_per_mol": -144.2, "centre": "Mo6", "centre's_charge": 1.91, "centre's_neighbours": [{"atoms": "Mo6–N5", "group": "NH₂(Mo), which leaves", "length_ang": 2.163, "bond_order": 0.48, "charge": -0.91, "hydrogen_bonds_accepted": 0}, {"atoms": "Mo6–O8", "group": "O", "length_ang": 1.691, "bond_order": 1.83, "charge": -0.54, "hydrogen_bonds_accepted": 0, "angle_from_the_leaving_atom": 95}, {"atoms": "Mo6–O9", "group": "O", "length_ang": 1.691, "bond_order": 1.82, "charge": -0.54, "hydrogen_bonds_accepted": 0, "angle_from_the_leaving_atom": 92}, {"atoms": "Mo6–F10", "group": "F", "length_ang": 1.908, "bond_order": 0.6, "charge": -0.54, "hydrogen_bonds_accepted": 0, "angle_from_the_leaving_atom": 154}, {"atoms": "Mo6–O11", "group": "OH₂", "length_ang": 2.286, "bond_order": 0.21, "charge": -0.74, "hydrogen_bonds_accepted": 0, "angle_from_the_leaving_atom": 81}, {"atoms": "Mo6–O13", "group": "OH₂", "length_ang": 2.286, "bond_order": 0.22, "charge": -0.75, "hydrogen_bonds_accepted": 0, "angle_from_the_leaving_atom": 80}], "imaginary_modes_counted_as_real_per_cm": ["54i"]}, {"point": "saddle 2", "what": "Between the two ends of its descents, Mo6–N5 breaks.", "unstable_mode_per_cm": "64i", "that_mode_mostly_changes": ["N5–Mo6"], "free_energy_at_25_C_kJ_per_mol": {"ωB97M-V": -20.7, "PBE0-D3(BJ)": 11.5, "r²SCAN-D4": -9.8, "LC-ωPBE-D3(BJ)": -16.9, "ωB97M-V in C-PCM": -48.2}, "energy_without_thermal_terms_by_ωB97M-V_kJ_per_mol": -104.6, "centre": "Mo6", "centre's_charge": 1.94, "centre's_neighbours": [{"atoms": "Mo6–N5", "group": "NH₂(Mo), which leaves", "length_ang": 2.934, "bond_order": 0.08, "charge": -0.89, "hydrogen_bonds_accepted": 0}, {"atoms": "Mo6–O7", "group": "O", "length_ang": 1.709, "bond_order": 1.68, "charge": -0.59, "hydrogen_bonds_accepted": 1, "angle_from_the_leaving_atom": 86}, {"atoms": "Mo6–O8", "group": "OH", "length_ang": 1.904, "bond_order": 0.78, "charge": -0.77, "hydrogen_bonds_accepted": 1, "angle_from_the_leaving_atom": 77}, {"atoms": "Mo6–O9", "group": "O", "length_ang": 1.69, "bond_order": 1.79, "charge": -0.56, "hydrogen_bonds_accepted": 0, "angle_from_the_leaving_atom": 168}, {"atoms": "Mo6–F10", "group": "F", "length_ang": 1.911, "bond_order": 0.58, "charge": -0.55, "hydrogen_bonds_accepted": 0, "angle_from_the_leaving_atom": 71}, {"atoms": "Mo6–O12", "group": "OH₂", "length_ang": 2.263, "bond_order": 0.24, "charge": -0.74, "hydrogen_bonds_accepted": 0, "angle_from_the_leaving_atom": 74}]}, {"point": "the products' complex", "molecules": "MoH₈NO₅⁺ + MoH₅O₅F", "free_energy_at_25_C_kJ_per_mol": {"ωB97M-V": -111.0, "PBE0-D3(BJ)": -72.5, "r²SCAN-D4": -98.9, "LC-ωPBE-D3(BJ)": -110.6, "ωB97M-V in C-PCM": -144.8}, "energy_without_thermal_terms_by_ωB97M-V_kJ_per_mol": -199.3, "centre": "Mo6", "centre's_charge": 1.95, "centre's_neighbours": [{"atoms": "Mo6–N5", "group": "NH₃(Mo), which leaves", "length_ang": 5.976, "bond_order": 0, "charge": -0.77, "hydrogen_bonds_accepted": 0}, {"atoms": "Mo6–O7", "group": "O", "length_ang": 1.697, "bond_order": 1.77, "charge": -0.58, "hydrogen_bonds_accepted": 0}, {"atoms": "Mo6–O8", "group": "OH", "length_ang": 1.927, "bond_order": 0.71, "charge": -0.78, "hydrogen_bonds_accepted": 1}, {"atoms": "Mo6–O9", "group": "O", "length_ang": 1.707, "bond_order": 1.7, "charge": -0.59, "hydrogen_bonds_accepted": 1}, {"atoms": "Mo6–F10", "group": "F", "length_ang": 1.919, "bond_order": 0.58, "charge": -0.56, "hydrogen_bonds_accepted": 0}, {"atoms": "Mo6–O11", "group": "OH₂", "length_ang": 2.337, "bond_order": 0.19, "charge": -0.74, "hydrogen_bonds_accepted": 0}, {"atoms": "Mo6–O13", "group": "OH₂", "length_ang": 2.307, "bond_order": 0.2, "charge": -0.75, "hydrogen_bonds_accepted": 0}]}], "barrier": {"at_25_C_kJ_per_mol": {"ωB97M-V": 35.6, "PBE0-D3(BJ)": 28.8, "r²SCAN-D4": 27.2, "LC-ωPBE-D3(BJ)": 38.3, "ωB97M-V in C-PCM": 40.6}, "range_over_the_methods_kJ_per_mol": 13.4, "that_range_as_percent_of_ωB97M-V's_barrier": 38, "by_ωB97M-V_it_runs": "from intermediate 1 to saddle 2", "its_parts_by_ωB97M-V_kJ_per_mol": {"energy_in_a_vacuum": 1.5, "the_continuum": 38.1, "zero_point_energy": -5.1, "thermal_enthalpy": -1.8, "minus_T_times_entropy": 2.8}, "the_same_rise_by_the_structures'_B3LYP-D4_kJ_per_mol": 26.4}, "rates": [{"celsius": 25, "barrier_by_ωB97M-V_kJ_per_mol": 35.6, "log10_of_the_rate_per_second_with_1_mol_per_L_of_etchant_with_its_parts_together": {"ωB97M-V": 6.6, "PBE0-D3(BJ)": 7.8, "r²SCAN-D4": 8.0, "LC-ωPBE-D3(BJ)": 6.1, "ωB97M-V in C-PCM": 5.7}}, {"celsius": 80, "barrier_by_ωB97M-V_kJ_per_mol": 36.2, "log10_of_the_rate_per_second_with_1_mol_per_L_of_etchant_with_its_parts_together": {"ωB97M-V": 7.5, "PBE0-D3(BJ)": 7.2, "r²SCAN-D4": 8.8, "LC-ωPBE-D3(BJ)": 7.1, "ωB97M-V in C-PCM": 6.7}}], "ways_into_side_wells": [{"from": "the reactants' complex", "to": "an intermediate with the bond whole, and a new group other than water on the metal", "point": "saddle 3", "what": "Between the two ends of its descents, Mo6–F10 forms and H18 moves from F10 to O11.", "unstable_mode_per_cm": "48i", "that_mode_mostly_changes": ["Mo6–F10"], "free_energy_at_25_C_kJ_per_mol": {"ωB97M-V": 31.7, "PBE0-D3(BJ)": 27.8, "r²SCAN-D4": 32.2, "LC-ωPBE-D3(BJ)": 30.2, "ωB97M-V in C-PCM": 34.9}, "energy_without_thermal_terms_by_ωB97M-V_kJ_per_mol": -38.8, "centre": "Mo6", "centre's_charge": 1.9, "centre's_neighbours": [{"atoms": "Mo6–N5", "group": "NH(Mo), which leaves", "length_ang": 1.95, "bond_order": 0.83, "charge": -0.96, "hydrogen_bonds_accepted": 0}, {"atoms": "Mo6–O7", "group": "O", "length_ang": 1.702, "bond_order": 1.69, "charge": -0.59, "hydrogen_bonds_accepted": 1, "angle_from_the_leaving_atom": 106}, {"atoms": "Mo6–O8", "group": "O", "length_ang": 1.692, "bond_order": 1.77, "charge": -0.58, "hydrogen_bonds_accepted": 0, "angle_from_the_leaving_atom": 109}, {"atoms": "Mo6–O9", "group": "OH", "length_ang": 1.891, "bond_order": 0.79, "charge": -0.76, "hydrogen_bonds_accepted": 1, "angle_from_the_leaving_atom": 114}, {"atoms": "Mo6–F10", "group": "FH", "length_ang": 3.111, "bond_order": 0.03, "charge": -0.57, "hydrogen_bonds_accepted": 0, "angle_from_the_leaving_atom": 66}], "other_changing_bonds": [{"atoms": "F10–H18", "length_ang": 1.008, "bond_order": 0.56}, {"atoms": "O11–H18", "length_ang": 1.435, "bond_order": 0.25}]}], "net_reaction": {"about": "That bond's reaction with the neutral reagent, between separate molecules in the continuum with no explicit water, each at 1 mol/L but for water, which is pure. The form of [NH2][Mo](=[O])(=[O])[OH] that is used has NH₃(Mo) and O(Mo) in place of the named form's NH₂(Mo) and OH(Mo), since none was found that is clearly lower by ωB97M-V. Against eight measured equilibria, ωB97M-V's net reactions are 28 kJ/mol (109%) too favourable for the four in which HF replaces a borate's OH, and 6 (47%) off on average for the rest. Against the NBS tables (Wagman et al., J. Phys. Chem. Ref. Data 11, Suppl. 2, 1982), ωB97M-V in SMD hydrates a lone HF 14 kJ/mol (43%) too weakly, and a water 4 kJ/mol (16%) too strongly, which by itself makes the side with HF too high.", "smiles": "F + [O]=[Mo](=[O])([OH])[NH][Mo](=[O])(=[O])[OH] >> [NH2][Mo](=[O])(=[O])[OH] + [O]=[Mo](=[O])([OH])[F]", "free_energy_at_25_C_kJ_per_mol": {"ωB97M-V": -81.7, "PBE0-D3(BJ)": -74.3, "r²SCAN-D4": -86.3, "LC-ωPBE-D3(BJ)": -84.7, "CCSD(T)": -83.5, "ωB97M-V in C-PCM": -75.8}, "energy_without_thermal_terms_by_ωB97M-V_kJ_per_mol": -82.1}, "other_saddles_or_held_points": {"about": "These are the structures' own B3LYP-D4 energies, with no thermal terms, above the reactants' complex. None is on the paths above.", "list": [{"between": ["intermediate 1", "an intermediate with the bond whole, and a new group other than water on the metal"], "is_a_saddle": true, "energy_kJ_per_mol": -1.4, "changing_bonds_ang": ["N–H 1.33", "O–H 1.19"]}, {"between": ["the reactants' complex", "an intermediate with the bond whole, and a new group other than water on the metal"], "is_a_saddle": true, "energy_kJ_per_mol": 13.1, "changing_bonds_ang": ["Mo–F 3.24"]}]}, "starts_in_the_search": 10259, "series": ["MO₂(OH)–NHMO₂OH, in which what changes is the element M", "MoO₂(OH)–NHMoO₂OH with each etchant"], "structures_ang": {"the separate cluster": ["O 0.164 -0.481 -2.992", "Mo 0.051 0.493 -1.607", "O 1.577 1.134 -1.212", "O -1.147 1.915 -1.856", "N -0.518 -0.642 -0.127", "Mo -0.017 -0.482 1.750", "O 0.111 1.175 2.108", "O -1.243 -1.191 2.688", "O 1.590 -1.389 2.093", "H -1.884 1.821 -2.487", "H -1.121 -1.439 -0.374", "H 2.438 -0.914 2.017"], "the reactants' complex": ["O 0.225 -2.651 -3.007", "Mo -0.180 -1.630 -1.454", "O -1.288 -2.646 -0.680", "O -1.066 -0.291 -2.028", "N 0.440 -0.579 0.341", "Mo -0.997 0.467 1.573", "O -2.423 -0.180 0.941", "O -0.647 -0.464 2.946", "O -1.705 2.136 2.270", "F -3.565 3.412 1.232", "O 0.958 1.663 2.064", "O 1.729 -0.511 -2.229", "O 1.622 -2.887 -0.662", "O -0.682 1.821 -0.278", "H 1.711 1.156 2.412", "H 1.160 0.097 0.069", "H -2.827 2.908 1.638", "H -1.077 2.708 2.744", "H 2.595 -0.786 -1.883", "H 1.318 2.240 1.370", "H 0.823 -2.249 -3.662", "H -1.248 2.611 -0.259", "H 1.721 0.460 -2.198", "H 1.493 -3.353 0.181", "H 1.889 -3.569 -1.301", "H 0.915 -1.232 0.971", "H -0.895 1.349 -1.110"], "saddle 1": ["O -0.016 3.556 -0.278", "Mo -0.388 1.915 0.586", "O -1.299 2.400 1.928", "O 1.120 1.437 1.217", "N -1.190 -0.166 0.649", "Mo 0.135 -1.751 0.885", "O -0.563 -3.253 0.515", "O 0.501 -1.722 2.668", "O 1.567 -1.544 -0.001", "F -0.638 -1.423 -1.804", "O 0.800 -2.956 -2.916", "O 0.112 1.122 -1.489", "O -2.412 2.119 -0.561", "O 2.173 0.035 3.399", "H 1.684 -2.922 -2.509", "H -1.795 -0.323 -0.165", "H 0.932 -2.727 -3.853", "H 0.003 -2.089 -2.313", "H -0.158 1.693 -2.227", "H 3.102 -0.216 3.273", "H 0.754 3.616 -0.870", "H 1.238 -1.069 3.016", "H -0.117 0.199 -1.748", "H -2.478 1.733 -1.450", "H -3.219 1.851 -0.091", "H -1.819 -0.184 1.463", "H 1.972 0.669 2.677"], "intermediate 1": ["O -2.357 2.150 -1.756", "Mo -1.818 0.824 -0.504", "O -3.240 -0.018 -0.118", "O -1.479 1.799 0.852", "N -0.607 -0.906 0.014", "Mo -0.036 -1.471 2.022", "O 2.613 0.768 -0.387", "O -0.082 -3.137 1.735", "O -1.569 -1.097 2.632", "F 1.056 -1.378 3.584", "O 0.679 0.700 2.046", "O 0.201 1.273 -1.471", "O 2.014 -1.456 1.011", "O -1.806 -0.401 -2.510", "H 3.296 0.666 -1.070", "H -1.174 -1.706 -0.289", "H 1.064 0.993 2.888", "H 0.228 -0.945 -0.577", "H -2.644 1.853 -2.637", "H 2.206 -2.220 0.444", "H -0.005 1.357 1.793", "H -0.951 -0.439 -2.971", "H 1.089 1.130 -1.045", "H 2.299 -0.647 0.508", "H 2.933 1.480 0.191", "H -2.140 -1.313 -2.483", "H 0.231 2.142 -1.902"], "saddle 2": ["O 1.631 2.238 -1.372", "Mo 0.671 0.938 -1.889", "O 1.351 0.372 -3.337", "O -0.939 1.548 -0.414", "N 1.135 -0.481 -0.639", "Mo -0.875 -1.919 0.943", "O -1.915 -1.686 -0.394", "O -0.978 -0.143 1.622", "O -1.760 -2.857 2.035", "F 0.292 -3.196 0.130", "O -1.210 -0.172 -2.506", "O 1.006 -1.902 2.201", "O -0.560 2.452 -3.032", "O 0.907 0.456 3.464", "H -0.994 0.989 0.410", "H 1.463 -1.379 -0.999", "H -1.085 -0.756 -3.272", "H 1.601 -0.244 0.239", "H 1.495 1.204 3.269", "H -0.692 3.305 -2.584", "H -1.583 -0.737 -1.783", "H 0.732 0.497 4.418", "H 1.206 -1.088 2.728", "H -1.446 2.140 -3.287", "H -0.891 2.473 -0.127", "H -0.398 0.170 2.364", "H 1.835 -2.224 1.812"], "the products' complex": ["O -1.788 3.303 -0.087", "Mo -0.365 2.431 -0.368", "O -0.064 1.513 1.294", "O 0.882 3.581 -0.405", "N -0.673 2.593 -2.556", "Mo 0.495 -2.529 0.293", "O -0.099 -4.059 -0.138", "O -1.123 -1.537 0.628", "O 0.874 -1.756 -1.180", "F 2.245 -3.101 0.837", "O 0.056 -3.122 2.511", "O 1.196 0.985 -1.222", "O 1.329 -0.779 1.545", "O -1.511 0.561 -0.913", "H 1.061 0.009 -1.204", "H -0.633 3.571 -2.859", "H 0.055 2.083 -3.065", "H 2.095 1.145 -0.894", "H -1.674 -1.768 1.394", "H 0.339 -4.017 2.764", "H 0.458 -2.523 3.162", "H -0.861 1.250 1.788", "H -1.418 -0.217 -0.290", "H -1.578 2.219 -2.856", "H 0.878 0.097 1.421", "H -2.460 0.688 -1.069", "H 2.283 -0.622 1.468"], "saddle 3": ["O 2.902 0.544 -1.672", "Mo 1.385 -0.017 -2.185", "O 1.291 0.021 -3.876", "O 1.151 -1.780 -1.520", "N 0.021 1.180 -1.489", "Mo -0.092 2.261 0.128", "O 1.509 2.418 0.686", "O -0.693 3.787 -0.286", "O -1.112 1.479 1.515", "F -2.845 1.380 -1.023", "O -2.532 -1.037 -0.869", "O 1.172 -1.922 1.119", "O 2.672 0.024 1.771", "O -1.256 -1.243 1.557", "H 0.628 -2.431 -2.024", "H -0.791 1.303 -2.112", "H -1.994 1.845 1.714", "H -2.726 0.381 -0.962", "H 2.309 0.872 1.439", "H -2.092 -1.223 -0.002", "H -1.894 -1.318 -1.545", "H 1.202 -1.963 0.118", "H 0.203 -1.683 1.357", "H 2.747 0.133 2.733", "H 1.774 -1.126 1.405", "H -1.231 -0.265 1.692", "H -1.709 -1.620 2.329"]}, "run_times": ["search by a learned potential (OrbMol-v2) plus a model of solvation (27 atoms): 671 s on 32 vCPUs (Intel Xeon).", "convergence of saddles, with the descents to their ends, by B3LYP-D4 in C-PCM water, in PySCF, 12 runs (27 atoms): 767 to 3,457 s each on 16 vCPUs (AMD EPYC, Intel Xeon).", "relaxation of the lowest candidates by B3LYP-D4 in C-PCM water, in PySCF, 12 runs (27 atoms): 147 to 1,018 s each on 16 vCPUs (AMD EPYC, Intel Xeon).", "search by a learned potential (OrbMol-v2) plus a model of solvation, 7 runs (8 to 27 atoms): 18 to 1,922 s each on 16 vCPUs (AMD EPYC, Intel Xeon).", "vibrations by B3LYP-D4 in C-PCM water, in PySCF, 11 runs (27 atoms): 686 to 1,199 s each on 32 vCPUs (AMD EPYC, Intel Xeon).", "def2-TZVPD single points in PySCF, in four functionals in SMD water, and in ωB97M-V also in C-PCM and a vacuum, 18 runs (27 atoms): 841 to 1,661 s each on 8 vCPUs (AMD EPYC, Intel Xeon).", "relaxation of the lowest candidates by B3LYP-D4 in C-PCM water, in PySCF (12 atoms): 277 s on 8 vCPUs (AMD EPYC).", "vibrations by B3LYP-D4 in C-PCM water, in PySCF (12 atoms): 234 s on 16 vCPUs (AMD EPYC).", "relaxation of the lowest candidates by B3LYP-D4 in C-PCM water, in PySCF, 8 runs (2 to 15 atoms): 12 to 165 s each on 4 vCPUs (AMD EPYC, Intel Xeon).", "vibrations by B3LYP-D4 in C-PCM water, in PySCF, 4 runs (2 to 15 atoms): 7 to 311 s each on 4 vCPUs (AMD EPYC, Intel Xeon).", "search by a learned potential (OrbMol-v2) plus a model of solvation, 3 runs (2 to 8 atoms): 11 to 128 s each on 4 vCPUs (AMD EPYC).", "def2-TZVPD single points in PySCF, in four functionals in SMD water, and in ωB97M-V also in C-PCM and a vacuum, 5 runs (2 to 15 atoms): 11 to 563 s each on 4 vCPUs (AMD EPYC, Intel Xeon)."]}